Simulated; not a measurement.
{"formula": "MnSe", "space_group": "Fm-3m", "property": "magnetic ground state among collinear orders", "method": {"name": "r²SCAN", "program": "dft", "known_error": "On insulators without a U in our tests, it told rightly whether a magnet has a net moment or is an antiferromagnet in 124 of 135, missed measured ordered moments by 0.4 μB on average, and gave an order to 9 of 22 that really have none. Its competing phases and elements may have used one too. Put on one zero, their energies agreed within 0.13 meV per atom in nine of ten, but about one magnetic run in fifty ended in another state."}, "notes": ["The moments are spins alone, and a site's is that within a sphere whose radius is about 0.4 of its atom's shortest bond.", "A real form can lie above another if it is made at high pressure or temperature. DFT can also misrank two forms, as r²SCAN puts rutile above anatase, and hcp Co above bcc.", "The competing phase MnSe in space group F-43m has its ions in tetrahedra, and isn't the usual form, which is rock salt."], "caution": "Some of these results are doubtful; see the notes after them.", "values": {"magnetic_order": "antiferromagnetic", "kind_of_order_is_decided_in_this_method": true, "net_moment_μB_per_formula_unit": 0.0, "site_moments_μB": {"Mn": [4.37, -4.37]}, "list_of_orders": [{"order": "the ground state's order (spins opposed in half of the Mn–Mn pairs at 3.87 Å and all at 5.47 Å)", "energy_meV_per_magnetic_atom": -87}, {"order": "spins opposed in 2/3 of the Mn–Mn pairs at 3.87 Å and 1/3 at 5.47 Å", "energy_meV_per_magnetic_atom": -52}, {"order": "spins opposed in 1/3 of the Mn–Mn pairs at 3.87 Å and 1/3 at 5.47 Å", "energy_meV_per_magnetic_atom": -50}, {"order": "spins opposed in 2/3 of the Mn–Mn pairs at 3.87 Å and none at 5.47 Å", "energy_meV_per_magnetic_atom": -19.4}, {"order": "parallel spins", "energy_meV_per_magnetic_atom": 0}]}, "structure": {"cell": {"a": 5.423}, "sites": [["Mn", "4a", 0, 0, 0], ["Se", "4b", 0.5, 0.5, 0.5]], "relaxed_in": "r²SCAN", "starting_structure": "a measured one from the Crystallography Open Database"}, "measured": ["The measured magnetic order is antiferromagnetic, in a type-II pattern, at low temperature (quoted by Rojas Solorzano and Igram, arXiv:2611.08986, 2026).", "A real order can be non-collinear, or repeat over a longer distance than any of the few arrangements that are calculated."], "ground_state": {"method": "r²SCAN", "program": "dft", "energy_above_hull_meV_per_atom": 40}, "notes_on_the_results": {"notes": ["By their coarse meshes of k-points, the list's energies can be several meV off.", "The crystal lies 40 meV per atom above another structure of this formula, a measured one (COD 1010117) in space group F-43m.", "Spins are opposed in half of the Mn–Mn pairs at 3.83 Å and in all at 5.42 Å. The spins form alternating (111) layers, 3.1 Å apart. The pairs that Se bridges at over 140° are Mn–Se–Mn at 5.42 Å (180°), all opposed.", "This is the lowest state found from five collinear starts. The list's distances and energies, per Mn, are from rougher runs with fewer k-points, on the structure relaxed from parallel spins. With the two compared states relaxed and with the full k-points, this state lies 94 meV per Mn below parallel spins. In the list, the state at 0 is a metal.", "Without a U, the gap in r²SCAN of a compound with moments on an open d shell can be several times too narrow."]}}